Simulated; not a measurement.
{"formula": "PuSeF", "space_group": "P2_1/m", "property": "magnetic ordering temperature, exchange couplings and magnons", "method": {"name": "r²SCAN fit to collinear orders' energies, with a classical Monte Carlo", "program": "The DFT code and UppASD 6.0.2", "known_error": "Our tests had too few crystals with such spins to give its error."}, "notes": ["These values belong to the calculated collinear order, which may well not be the real one, and another order would have others.", "The couplings are from the energies of collinear orders, with the relaxed crystal held. 17 runs were made, in cells of up to 12 atoms. The k-meshes have 72 to 144 points.", "The Curie–Weiss temperature is much rougher than an ordering temperature, and can have the wrong sign where couplings compete.", "With the same couplings, quantum spins S would have mean-field and Curie–Weiss temperatures (S + 1)/S times as large as these classical ones.", "The remaining notes are on the crystal's structure and ground state.", "A partly filled 5f shell has several states in r²SCAN, and a calculation can end in one that is up to 0.1 eV per atom above the lowest, with another gap and another ranking of the magnetic orders.", "r²SCAN puts the filled 5f levels of plutonium too high and the empty ones too low, so the real gap may be much wider than r²SCAN's.", "r²SCAN can choose the wrong magnetic order, or give one to a crystal that really has none."], "caution": "The crystal's structure or ground state is in some doubt; see the notes after the results.", "values": {"neel_temperature_K": null}, "structure": {"cell": {"a": 5.74, "b": 4.239, "c": 6.506, "beta": 112.17}, "sites": [["Pu", "2e", 0.161, 0.25, 0.2925], ["Se", "2e", 0.6873, 0.25, 0.3542], ["F", "2e", 0.9106, 0.25, 0.8936]], "relaxed_in": "r²SCAN", "starting_structure": "a calculated one from the Alexandria database"}, "ground_state": {"method": "r²SCAN", "program": "dft", "energy_above_hull_meV_per_atom": 41, "magnetic_order": "antiferromagnetic", "kind_of_order_is_decided_in_this_method": false}, "notes_on_the_results": {"notes": ["Because of the f moments of Pu, none of the figures below is given as a value.", "They are fitted to E = −Σ J e·e over pairs of unit vectors, so a positive J favours parallel spins. There are 7 couplings, out to 6.7 Å, which take in those of longer bonds. Of the couplings, 2 are too small to tell from none, and taken as none. The fit misses the energies by 0.05 meV per spin, where those energies span 12 meV per spin. The spins are Pu 5.0 μB, by the orders' net moments. Spin–orbit coupling is left out, and the functional describes the f moments of Pu badly, so what follows may be far from the truth.", "The chief couplings in meV, each with the first atom's number of such neighbours and how their spins lie: Pu–Pu −0.26 (2 at 4.13 Å, opposed), +0.53 (2 at 4.24 Å, parallel), +2.92 (2 at 4.36 Å, parallel), +2.70 (2 at 4.36 Å, parallel), −0.31 (2 at 5.74 Å, parallel).", "All of one atom's couplings add up to: Pu +12.2 meV. In such a sum each counts as positive where it favours this order. In the model, parallel spins lie 0.53 meV per spin above this order, with the structure held.", "In the model this order is stable against every small turn, so no spiral, canting or other order lies lower.", "In a classical Monte Carlo (UppASD) it orders at 28 K, against 47 K in mean field. The Curie–Weiss temperature is +43 K for these classical spins.", "Magnons, by UppASD's linear spin-wave theory without anisotropy: their band is 9.2 meV wide, and long waves travel at 0.38 km/s in the fastest direction and 0.19 in the slowest.", "The remaining notes are on the crystal's structure and ground state.", "The ground state's moments on plutonium are the spins alone, without the orbital moments that spin–orbit coupling brings. The real moments on plutonium, and their order, may be quite different, or they may vanish.", "The magnetic order is undecided, since the lowest states are too close to rank with confidence."]}, "run_times": {"this_property": ["r²SCAN single point, 14 runs (spin-polarised): from 2.2 min to 6.1 min (both of those: 12 atoms, 72 k-points) on 4 vCPUs (Intel Xeon), summing to 62 min.", "r²SCAN single point, 3 runs (12 atoms, spin-polarised): from 24 s (75 k-points) to 26 s (72 k-points) on 16 vCPUs (AMD EPYC), summing to 75 s.", "UppASD, classical Heisenberg Monte Carlo temperature scan with the model's ground state and spin waves (4 spins and 20 couplings per cell, supercells of some thousands of spins): 32 s on 16 vCPUs (AMD EPYC).", "Together these used 4.6 vCPU-hours."]}}